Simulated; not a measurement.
{"material": "amorphous Zn₅₀Ge₂₅W₂₀Al₅ oxide", "nominal_atomic_percent": {"Al": 1.87, "Ge": 9.35, "O": 62.62, "W": 7.48, "Zn": 18.69}, "how_its_cells_were_made": "The learned potential PET-MAD-S 1.6 cooled 6 melts of about 101 atoms (starting temperature 3000 to 3400 K) at 66 to 75 K/ps, with its pressure corrected to DFT's, to 45% of their starting temperature, and then to 300 K in a few ps. VASP, in r²SCAN+rVV10 without spin, then relaxed each glass's atoms and volume at 0 K. Springs kept the hot anions from pairing. So fast a quench leaves more disorder than a real glass has, and the composition may really crystallise or unmix.", "cell": "Number 6 of 6. One cell's values scatter about the glass's.", "atoms_in_the_cell": {"Al": 2, "Ge": 9, "O": 64, "W": 8, "Zn": 19}, "structure": {"method": "A learned potential's quench, last relaxed in r²SCAN+rVV10 by our DFT code.", "cubic_cell_side_angstrom": 10.871, "positions_angstrom": {"Al": [[4.01, 8.52, 7.61], [6.02, 10.32, 6.04]], "Ge": [[10.01, 7.35, 10.48], [3.61, 2.09, 10.75], [6.29, 6.39, 6.77], [7.69, 8.04, 4.43], [3.3, 10.69, 4.83], [3.18, 9.73, 1.93], [9.27, 8.0, 7.37], [8.23, 0.33, 10.53], [2.73, 0.39, 8.45]], "O": [[2.67, 9.58, 8.14], [7.07, 7.89, 10.8], [10.16, 0.45, 2.25], [1.1, 0.89, 9.02], [8.67, 9.56, 3.83], [1.81, 6.84, 1.6], [9.42, 1.63, 8.18], [1.65, 9.76, 1.12], [8.18, 4.91, 1.75], [7.45, 0.44, 6.25], [5.41, 9.65, 7.49], [6.04, 3.95, 3.35], [7.79, 1.98, 0.22], [2.08, 2.07, 0.79], [3.27, 3.94, 6.39], [4.79, 7.71, 9.12], [5.95, 2.83, 5.89], [3.33, 0.15, 3.09], [6.28, 9.0, 4.86], [4.96, 2.13, 1.05], [0.12, 7.25, 3.79], [3.43, 8.31, 2.92], [4.72, 7.17, 6.46], [6.85, 6.3, 5.11], [9.9, 8.2, 1.11], [2.5, 6.87, 7.56], [10.49, 6.7, 7.12], [3.28, 1.67, 7.33], [9.47, 2.92, 2.56], [6.73, 2.55, 8.3], [0.88, 4.56, 8.73], [9.3, 8.22, 9.18], [7.46, 7.5, 7.58], [3.73, 2.6, 4.1], [7.6, 10.54, 1.23], [5.8, 5.07, 7.79], [1.25, 5.49, 5.47], [9.95, 0.0, 10.41], [6.58, 1.3, 3.24], [3.37, 4.5, 1.95], [4.75, 6.72, 1.28], [3.68, 0.55, 9.93], [3.75, 6.16, 4.09], [10.03, 1.13, 4.96], [3.07, 5.64, 10.01], [4.29, 3.23, 9.58], [9.5, 5.01, 4.52], [0.7, 2.79, 6.83], [9.49, 5.68, 10.67], [4.68, 9.83, 1.03], [1.21, 3.11, 4.23], [9.82, 9.61, 7.01], [8.57, 3.13, 6.05], [7.39, 10.66, 9.16], [0.81, 9.72, 3.89], [0.46, 4.64, 1.86], [6.09, 4.78, 10.79], [0.84, 7.31, 9.96], [1.98, 0.8, 5.4], [4.91, 0.54, 5.17], [9.03, 7.63, 5.49], [3.41, 9.16, 5.6], [10.28, 3.07, 10.67], [7.54, 7.32, 2.86]], "W": [[3.34, 6.32, 2.29], [9.83, 4.12, 1.16], [5.49, 2.43, 4.25], [2.09, 2.63, 5.82], [7.98, 1.91, 7.17], [10.16, 10.61, 3.87], [1.73, 6.08, 8.98], [10.58, 6.29, 5.18]], "Zn": [[10.35, 10.6, 8.5], [0.19, 2.69, 8.85], [6.39, 2.97, 10.16], [0.78, 0.52, 0.36], [3.16, 5.85, 5.94], [7.44, 6.08, 0.35], [5.77, 0.42, 1.59], [5.28, 4.09, 1.53], [0.63, 8.33, 2.2], [4.74, 3.2, 7.63], [4.57, 7.97, 4.57], [10.02, 3.06, 4.52], [8.01, 8.65, 1.5], [1.96, 3.2, 2.41], [7.59, 5.31, 3.55], [4.98, 5.74, 9.47], [8.24, 1.49, 2.15], [6.69, 8.87, 8.9], [5.14, 8.25, 0.07]]}}, "density": {"method": "The volume that VASP's r²SCAN+rVV10 gave after the learned potential's quench.", "known_error": "It was 4% from the measured density (root mean square) in 45 oxide glasses and dense films.", "g_per_cm3": 5.74}, "thermal_conductivity": {"method": "Calculated by the harmonic theory of Allen and Feldman, in r²SCAN+rVV10 without spin, by our plane-wave PAW DFT code. That relaxed the cell's atoms again at its volume, to 0.003 eV/Å, and found its force constants by perturbation theory, at 500 eV and Γ. They were interpolated to 4×4×4 wavevectors, with the long-ranged forces of the Born charges. A mode's diffusivity sums its couplings to the others by the heat flux, and we gave that sum's delta function a Gaussian's standard deviation of 0.99 meV, which is four spacings of the lower half of the modes. The modes have Bose–Einstein statistics, and the structure is frozen at every temperature. Anharmonicity, the long free paths of sound waves, any electrons' heat and a film's interfaces are left out.", "known_error": "It usually reads low, and it failed its check on films. For about 55 bulk oxide glasses at room temperature, it gave a median 0.8 of the measured value, and 0.65 to 1.1 for eight in ten. About a quarter of those were measured as diffusivities, which we multiplied by our own heat capacities. For 19 oxide and nitride films the median was 0.8 too, but that range was 0.5 to 1.6, and it predicted the changes between one laboratory's films no better than assuming none. In–Zn and In–Ga–Zn oxides read 0.45 to 0.75, and no oxide of Hf or Zr could be checked. Other temperatures are nearly unchecked, and the cold values can be much lower still, as Si₃N₄'s was at 100 K.", "at_300_k_w_per_m_k": 0.674, "along_x_y_and_z_at_300_k_w_per_m_k": [0.673, 0.662, 0.686], "by_temperature_w_per_m_k": {"100 K": 0.401, "150 K": 0.519, "200 K": 0.591, "250 K": 0.64, "300 K": 0.674, "400 K": 0.717, "500 K": 0.742, "600 K": 0.757}}, "dielectric_response": {"method": "Perturbation theory in r²SCAN+rVV10 by our DFT code, on a shifted 2×2×2 mesh, with the ions' part from the harmonic modes at Γ. One soft mode can dominate that part in a cell.", "known_error": "These weren't themselves checked against measurements. In 356 oxide cells both constants were a median 2% above those of a method in VASP, whose static constant erred by about 25% against measured oxides. That one was 1.6 to 1.8 times too high for five of nine films with much La or Zr, and only 0.4 to 0.6 of the four highest measured constants, those of Nb₂O₅, SrTa₂O₆, LaLuO₃ and a bismuth borate.", "electronic_dielectric_constant": 3.68, "static_dielectric_constant": 11.4, "mean_born_charges_e": {"Al": 3.13, "Ge": 3.43, "O": -1.88, "W": 4.79, "Zn": 2.34}}, "run_times": ["r²SCAN+rVV10 relaxation, perturbation theory with a field and Allen–Feldman sums in our DFT code (102 atoms): 633 s on 16 vCPUs (AMD EPYC)."]}